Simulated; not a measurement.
{"formula": "BaAg4In2", "space_group": "I4/mcm", "property": "relaxed structure and formation energy", "method": {"name": "r²SCAN", "program": "dft", "known_error": "On alloys and other crystals with few anions or none in our tests, it missed measured formation enthalpies by 0.05 eV per atom and volumes by 1.5% on average. Its competing phases and elements may have used any of our builds. Put on one zero, their energies agreed within 0.13 meV per atom in nine of ten, but about one magnetic run in fifty ended in another state."}, "notes": ["A learned potential took the relaxation's first steps, and DFT finished it. No distortion of lower symmetry was looked for, except any that an order of spins or orbitals brings, so the crystal may be unstable against one.", "The hull is built from a list of measured and predicted phases of these elements, in the same method. Most of those were relaxed by a learned potential and then loosely by DFT, which in a few left the potential's cell as it was.", "In our tests the cohesive energies of 22 transition metals missed by 0.4 eV per atom on average, and a compound carries its elements' errors in proportion.", "The states at the Fermi level are averaged over about 0.1 eV.", "The formation energy is relative to bcc Ba, fcc Ag and tetragonal In.", "Our list of phases has no other structure of this formula, so none was compared."], "values": {"formation_energy_eV_per_atom": -0.25, "energy_above_hull_meV_per_atom": 31, "cohesive_energy_eV_per_atom": 2.87, "band_gap_eV": 0.0, "states_at_fermi_level_per_eV_per_atom": 0.46, "unenhanced_sommerfeld_coefficient_mJ_per_K2_per_mol_of_atoms": 1.09, "density_g_per_cm3": 8.0, "volume_Å3_per_atom": 23.68, "magnetic_order": "none", "dimensions_of_bonding": 3, "is_polar": false, "nearest_neighbours_Å": {"Ag–Ag": 2.8, "Ag–In": 2.87, "Ba–Ag": 3.47}, "neighbours": {"Ba": "8 Ag at 3.47 Å, 8 In at 3.96 Å and 2 Ba at 4.26 Å", "Ag": "4 Ag (1 at 2.80, 2 at 2.91 and 1 at 3.04 Å), 4 In (1 at 2.87, 1 at 2.89 and 2 at 2.97 Å) and 2 Ba at 3.47 Å", "In": "8 Ag (2 at 2.87, 2 at 2.89 and 4 at 2.97 Å), 1 In at 3.85 Å and 4 Ba at 3.96 Å"}, "lowest_mixture_of_other_formulas": [{"formula": "Ag", "share_of_atoms": 0.571}, {"formula": "BaIn2", "space_group": "Imma", "share_of_atoms": 0.429, "formation_energy_eV_per_atom": -0.655, "structure_is_from": "the Materials Project"}], "energy_above_that_mixture_meV_per_atom": 31}, "structure": {"cell": {"a": 8.817, "c": 8.528}, "sites": [["Ba", "4a", 0, 0, 0.25], ["Ag", "16l", 0.1429, 0.6429, 0.1644], ["In", "8h", 0.3456, 0.8456, 0]], "relaxed_in": "r²SCAN", "before_relaxation": {"source": "a calculated one from the Alexandria database", "space_group": "I4/mcm", "cell": {"a": 8.886, "c": 8.661}, "sites": [["Ba", "4a", 0, 0, 0.25], ["Ag", "16l", 0.1425, 0.6425, 0.1637], ["In", "8h", 0.3446, 0.8446, 0]]}}, "notes_on_the_results": {"notes": ["The relaxed crystal is itself among the listed phases, one from Alexandria.", "No lower state came from starting with parallel spins."]}, "run_times": {"relaxation_and_ground_state": ["The learned potential PET-MAD, first guess at the structure, which DFT may not use (14 atoms): 12 s on 4 vCPUs (Intel Xeon).", "r²SCAN single point, 5 runs (14 atoms): from 10 s (5×5×5 k-mesh, light settings) to 29 s (256 k-points) on 4 vCPUs, summing to 97 s.", "r²SCAN relaxation (14 atoms, 5×5×5 k-mesh, 5 steps): 10 s on 16 vCPUs (AMD EPYC).", "r²SCAN single point with band energies (14 atoms, 192 k-points, bands at 95 k-points): 17 s on 16 vCPUs (AMD EPYC).", "Together these used 14 vCPU-minutes."]}}